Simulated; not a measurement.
{"formula": "Sr2NiZn3Ge4", "space_group": "P-4m2", "property": "Bader charges", "method": {"name": "r²SCAN, with Bader's analysis of the density", "program": "our DFT code", "known_error": "In our tests on over 100 crystals, our DFT code's and VASP's mean charges of an element differed by 0.01 e in the median, and by about 0.3 e at most, in perchlorates, where our DFT code's match a calculation with all the electrons."}, "notes": ["Sites are numbered by element in the order of the structure's list, and are given only where an element's atoms differ by 0.05 e or more.", "A Bader charge is not an oxidation state: in a salt it's usually smaller, and in an alloy it also counts how the atoms share the space.", "Our own script averages the atoms' charges, and gives any maximum of the density on a bond between two like atoms of a non-metal or metalloid to those atoms.", "Electrons between the atoms, as in an electride, count as an atom's unless the density has a maximum there."], "values": {"mean_charges_e": {"Sr": 1.38, "Ni": -0.27, "Zn": 0.01, "Ge": -0.63}, "charges_of_unlike_sites_e": {"Zn1": 0.13, "Zn2": -0.04, "Ge1": -0.53, "Ge2": -0.52, "Ge3": -0.73}, "mean_basin_volumes_Å3": {"Sr": 18.5, "Ni": 16.4, "Zn": 16.5, "Ge": 22.9}}, "structure": {"cell": {"a": 4.324, "c": 10.405}, "sites": [["Sr", "2g", 0, 0.5, 0.2431], ["Ni", "1a", 0, 0, 0], ["Zn", "1b", 0.5, 0.5, 0], ["Zn", "2g", 0, 0.5, 0.6375], ["Ge", "1c", 0.5, 0.5, 0.5], ["Ge", "1d", 0, 0, 0.5], ["Ge", "2g", 0, 0.5, 0.8798]], "relaxed_in": "r²SCAN", "starting_structure": "a calculated one from the Alexandria database"}, "ground_state": {"method": "r²SCAN", "program": "our DFT code", "energy_above_hull_meV_per_atom": 57, "magnetic_order": "none"}, "run_times": {"this_property": ["Our DFT code, r²SCAN single point with Bader charges (10 atoms, 432 k-points): 39 s on 4 vCPUs (AMD EPYC)."]}}